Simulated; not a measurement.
{"material": "amorphous Al₇₈Y₂₂ oxide", "nominal_atomic_percent": {"Al": 31.2, "O": 60.0, "Y": 8.8}, "how_its_cells_were_made": "The learned potential PET-MAD-S 1.6 cooled 6 melts of about 100 atoms (starting temperature 3400 to 4100 K) at 76 to 90 K/ps, with its pressure corrected to DFT's, to 45% of their starting temperature, and then to 300 K in a few ps. VASP, in r²SCAN+rVV10 without spin, then relaxed each glass's atoms and volume at 0 K. Springs kept the hot anions from pairing. So fast a quench leaves more disorder than a real glass has, and the composition may really crystallise or unmix.", "cell": "Number 5 of 6. One cell's values scatter about the glass's.", "atoms_in_the_cell": {"Al": 31, "O": 60, "Y": 9}, "structure": {"method": "A learned potential's quench, last relaxed in r²SCAN+rVV10 by our DFT code.", "cubic_cell_side_angstrom": 10.484, "positions_angstrom": {"Al": [[5.0, 3.07, 3.41], [2.89, 8.52, 3.72], [7.06, 1.16, 5.63], [4.62, 2.96, 6.45], [5.09, 2.62, 9.64], [5.43, 6.56, 3.18], [0.09, 7.53, 4.02], [3.08, 8.49, 0.64], [5.3, 5.25, 8.09], [2.3, 2.85, 1.08], [8.58, 7.76, 1.18], [0.91, 1.06, 7.08], [9.25, 6.94, 6.49], [2.64, 0.42, 9.55], [8.1, 2.01, 8.04], [2.35, 3.33, 8.91], [4.83, 10.08, 5.8], [4.26, 0.9, 1.29], [1.08, 5.78, 1.4], [7.93, 3.2, 3.4], [9.83, 1.33, 3.98], [10.33, 2.25, 9.51], [1.61, 8.99, 6.48], [7.21, 7.87, 8.76], [8.18, 6.1, 3.74], [4.28, 7.78, 8.14], [5.84, 0.12, 8.43], [7.32, 4.39, 6.07], [5.82, 8.58, 0.6], [8.94, 9.68, 6.65], [2.03, 5.98, 7.29]], "O": [[3.75, 2.06, 2.6], [3.54, 3.43, 10.38], [5.83, 4.47, 9.6], [6.54, 9.35, 9.53], [1.36, 4.44, 8.01], [7.62, 7.0, 10.21], [5.61, 1.9, 0.82], [10.3, 5.82, 0.19], [9.9, 0.9, 0.02], [8.65, 2.98, 9.53], [7.65, 2.72, 6.45], [5.64, 4.46, 6.56], [4.93, 4.78, 2.86], [1.84, 5.27, 5.7], [7.62, 0.28, 7.38], [5.92, 6.92, 7.96], [4.36, 7.89, 9.93], [9.63, 6.14, 4.77], [0.87, 0.83, 3.31], [3.89, 3.2, 4.87], [3.65, 5.87, 8.31], [4.92, 9.34, 7.4], [1.46, 8.39, 4.82], [5.33, 7.06, 1.53], [5.24, 1.32, 6.32], [1.05, 3.21, 10.33], [0.17, 9.86, 7.19], [6.42, 10.05, 5.07], [0.35, 6.81, 7.31], [2.41, 0.1, 6.46], [9.67, 8.38, 2.74], [1.73, 1.58, 8.61], [8.38, 6.15, 2.04], [7.92, 3.34, 1.69], [2.28, 6.77, 0.47], [2.23, 8.88, 2.16], [6.51, 1.78, 8.88], [9.24, 8.42, 5.36], [1.1, 6.43, 3.02], [8.53, 8.15, 7.68], [6.5, 2.23, 3.98], [8.78, 0.73, 2.63], [7.4, 4.64, 4.33], [9.76, 8.63, 0.19], [1.99, 9.32, 9.93], [3.97, 3.14, 8.04], [3.9, 7.08, 3.91], [2.49, 1.07, 0.74], [6.84, 7.21, 4.0], [2.63, 7.82, 7.36], [7.27, 8.99, 1.57], [9.49, 3.04, 4.17], [4.33, 0.75, 9.32], [3.8, 9.86, 4.4], [4.5, 9.66, 1.22], [8.49, 5.34, 6.91], [8.84, 0.51, 5.23], [9.92, 1.98, 7.74], [2.07, 4.35, 1.95], [1.05, 2.2, 5.72]], "Y": [[2.58, 1.26, 4.48], [0.01, 4.06, 6.16], [2.78, 5.19, 3.88], [4.21, 5.62, 0.34], [0.5, 7.56, 9.43], [7.83, 1.36, 0.74], [0.36, 10.07, 1.5], [7.86, 9.35, 3.68], [8.24, 4.89, 0.17]]}}, "density": {"method": "The volume that VASP's r²SCAN+rVV10 gave after the learned potential's quench.", "known_error": "It was 4% from the measured density (root mean square) in 45 oxide glasses and dense films.", "g_per_cm3": 3.74}, "thermal_conductivity": {"method": "Calculated by the harmonic theory of Allen and Feldman, in r²SCAN+rVV10 without spin, by our plane-wave PAW DFT code. That relaxed the cell's atoms again at its volume, to 0.003 eV/Å, and found its force constants by perturbation theory, at 500 eV and Γ. They were interpolated to 4×4×4 wavevectors, with the long-ranged forces of the Born charges. A mode's diffusivity sums its couplings to the others by the heat flux, and we gave that sum's delta function a Gaussian's standard deviation of 1.4 meV, which is four spacings of the lower half of the modes. The modes have Bose–Einstein statistics, and the structure is frozen at every temperature. Anharmonicity, the long free paths of sound waves, any electrons' heat and a film's interfaces are left out.", "known_error": "It usually reads low, and it failed its check on films. For about 55 bulk oxide glasses at room temperature, it gave a median 0.8 of the measured value, and 0.65 to 1.1 for eight in ten. About a quarter of those were measured as diffusivities, which we multiplied by our own heat capacities. For 19 oxide and nitride films the median was 0.8 too, but that range was 0.5 to 1.6, and it predicted the changes between one laboratory's films no better than assuming none. In–Zn and In–Ga–Zn oxides read 0.45 to 0.75, and no oxide of Hf or Zr could be checked. Other temperatures are nearly unchecked, and the cold values can be much lower still, as Si₃N₄'s was at 100 K.", "at_300_k_w_per_m_k": 1.24, "along_x_y_and_z_at_300_k_w_per_m_k": [1.24, 1.34, 1.13], "by_temperature_w_per_m_k": {"100 K": 0.511, "150 K": 0.776, "200 K": 0.978, "250 K": 1.13, "300 K": 1.24, "400 K": 1.38, "500 K": 1.46, "600 K": 1.51}}, "dielectric_response": {"method": "Perturbation theory in r²SCAN+rVV10 by our DFT code, on a shifted 2×2×2 mesh, with the ions' part from the harmonic modes at Γ. One soft mode can dominate that part in a cell.", "known_error": "These weren't themselves checked against measurements. In 356 oxide cells both constants were a median 2% above those of a method in VASP, whose static constant erred by about 25% against measured oxides. That one was 1.6 to 1.8 times too high for five of nine films with much La or Zr, and only 0.4 to 0.6 of the four highest measured constants, those of Nb₂O₅, SrTa₂O₆, LaLuO₃ and a bismuth borate.", "electronic_dielectric_constant": 3.09, "static_dielectric_constant": 11.8, "mean_born_charges_e": {"Al": 2.76, "O": -1.97, "Y": 3.61}}, "run_times": ["r²SCAN+rVV10 relaxation, perturbation theory with a field and Allen–Feldman sums in our DFT code (100 atoms): 347 s on 16 vCPUs (AMD EPYC)."]}